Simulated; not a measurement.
{"film": "amorphous In–Ga oxide (In:Ga = 1:2)", "defect": "an oxygen vacancy", "series": "Oxygen vacancies in amorphous In–Ga oxide (In:Ga = 1:2), from site to site", "method": "Plane-wave PAW DFT in our DFT code, at the one k-point (¼, ¼, ¼) and at the film's own fixed lattice. r²SCAN found the structures, with the middle of a smooth cutoff at 330 eV in the searches and then at 540 eV. HSE06, DD-PBE0 and HISS are single points at those structures, at 510 eV. DD-PBE0 has 1/ε∞ = 0.284 of exact exchange, by the film's calculated ε∞, and HISS is a double range-separated hybrid. An even number of electrons was relaxed without spin, and then tested for a lower magnetic state in r²SCAN, but in the hybrids only at saddles with a narrow gap. \"HSE06, relaxed\" is no single point, but has each structure converged again in HSE06. At each charge DFT relaxed starting structures about the site, and for a full shell that stayed there a learned potential proposed more. The lowest form at the site was taken, which needn't be the lowest in the cell. Where hops were searched, it then settled, step by step, into any lower minimum that it reaches with its electrons kept, either over less than 0.2 eV or, if that minimum is no hop away, by a way no higher than its lowest hop. Values are for the settled form unless they say otherwise. A vacancy lies at that O site of the perfect film which is left over when all O are matched to those by the least movement, so it can move while trapped electrons stay on some of the same metals. An ionised one often settles at another site, and its main level then includes that move. Annealing, which wasn't done, would let an ionised one find lower sites and the glass close up further about it, and so raise its levels. A formation energy has the Fermi level at the conduction edge, counts O from ½O₂ and H from ½H₂ at rest, and has Kumagai and Oba's correction for a charge's images. A level (q/q′) is the Fermi level at which those charges tie. Levels are counted from the same method's conduction edge in the perfect cell, with its atoms at rest, so a negative one is in the gap and a positive one in the band. That edge is at Γ, from a 2×2×2 mesh. Electrons that spread over more than a quarter of the atoms are the band's, and give no value. Atoms' shares and charges, lengths and harmonic wavenumbers are r²SCAN's. A free energy adds the ideal gas and three modes for each atom that comes or goes, and no other change in the film's vibrations or edges. To see whether the glass itself had relaxed, each full shell's form was undone, with any missing O put back in the best of up to 25 holes. A form one hop away wasn't, and may include such a gain. It's the end of one of the lowest few hops, and others may end lower. In, Ga and Zn count as bonded to O within 2.65, 2.35 and 2.5 Å, and to H within 2.45, 2.2 and 2.25. A bond to O is broken or made if it passes that by 0.15 Å on both sides. Coordinates are in Å from the O, the vacant site, the H or the middle of two H.", "film's_making": "The film is modelled by 8 cubic, periodic and stoichiometric cells of 180 atoms, with no surface and no hydrogen of their own. A learned potential cooled each from a melt, at 10 K/ps from 1,900 to 700 K, at no pressure. r²SCAN relaxed the cells to zero pressure, though a cube keeps a shear stress of about 1 GPa, and aged them: it put a vacancy (neutral, and +2) or a proton at each O, or a hydride beside each metal atom, relaxed, undid that and relaxed again, and kept any form that was over 0.04 eV lower with no O–O or metal–metal bond. A wider search can still find lower ones. A sputtered or ALD film isn't made so, and its structure may differ.", "known_errors": "At 34 sites r²SCAN's search was repeated with twice the effort and another seed. Of their 60 forms, 49 kept their energy within 0.05 eV. Seven came out lower, by up to 0.4 eV (about 30% of r²SCAN's gap), and four higher, by up to 0.75. Forms in five compositions were relaxed again in cells eight times as large, in r²SCAN at the lower cutoff and with no new search. Some bare vacancies then gave their electrons to the band, and fell by 0.4 to 1.5 eV (30% of r²SCAN's gap or more), so the small cell can hold forms that a film wouldn't. They were all three neutral ones whose filled level lay within 0.3 eV of the conduction edge, three of 13 from there to 0.7, and seven of nine at +1 within 0.6, but none of 13 deeper forms. With electrons kept at the defect, 39 levels moved by 0.05 eV (root mean square; 4% of that gap), and 81 formation energies by 0.06, but 20 others, in which more than five atoms move over 0.5 Å, by 0.18 (15%). At the same structures, 16 r²SCAN levels differed in VASP by 0.04 eV, and 40 formation energies by 0.07 (root mean squares; 3 and 5% of the gap). From each method's conduction edge, 29 levels lay on average 0.57 eV higher in r²SCAN than in the RPA with G₀W₀'s edge, and 0.40 higher in HSE06 (19 and 14% of G₀W₀'s gap). DD-PBE0's and HISS's differed from the RPA's by 2 and 5% of it (root mean squares), though their gaps are 17% wider. Where the ionised vacancy barely stays at its site, how far it settles depends on the search. ", "lab_check": "We found no measured thermodynamic level or formation energy of this defect in an amorphous film, so those and their trends with composition are unchecked. In crystalline ZnO, each method makes the vacancy deep, with no stable +1 charge, as is observed. Its filled level's depth there was 32% (1.0 eV) less than its absorption peak's energy in HSE06, which misses our bar of 0.8 eV, and 9 to 11% less in DD-PBE0 and HISS. With no bar set, 53 neutral vacancies' filled levels in amorphous InGaZnO₄ were compared with the mean optical depths of states in two sorts of transistor, which were put down to vacancies only by comparison with DFT. On average HSE06's were 17 and 31% too shallow, DD-PBE0's 36 and 13% too deep, and HISS's within 15%. HSE06's gap of amorphous InGaZnO₄ is 21% under measured ones, and DD-PBE0's and HISS's are 8 to 9% over.", "cell": {"atoms": "In24 Ga48 O108", "side_Å": 13.11, "film's_density_g/cm³": 5.82}, "site": "cell 7, site 105 (Ga3), an O that was chosen at random, apart from its cell's others", "that_O_in_the_perfect_film": {"its_metals_(and_how_many_O_each_has)": "Ga at 1.86 Å (5 O), Ga at 1.87 Å (4 O), Ga at 2.06 Å (5 O)", "Bader_charge_e": -1.33, "electron's_potential_energy_over_the_mean_at_O_eV": 0.11, "atoms_within_3.5_Å_xyz": "O 0.00 0.00 0.00; Ga 1.41 1.08 -0.57; Ga -0.68 -1.73 -0.17; Ga -1.79 0.84 0.57; O -2.18 -1.06 0.70; O -1.32 2.38 -0.45; O 1.43 0.03 -2.39; O -1.15 1.17 2.30; O 1.25 2.36 1.06; O 2.89 -0.12 -0.06; Ga 0.02 -0.12 2.94; Ga 2.21 -1.80 0.87; O 0.52 -2.83 0.78; O -0.45 -2.36 -1.94; O 1.69 -0.86 2.47; Ga -0.01 -0.89 -3.12; O -1.43 0.16 -3.00; Ga -0.10 3.44 0.41"}, "cell's_gap_eV": {"r²SCAN": 1.77, "HSE06": 2.87, "DD-PBE0": 3.91, "HISS": 3.87, "HSE06, relaxed": 2.91}, "calculated_static_permittivity_in_the_correction": 12.8, "charges": [{"charge": "+2", "starting_structures": "27, of which 4 went to another place or bonding", "has_settled_at_another_O_site": {"its_metals_(and_how_many_O_each_has)": "Ga at 1.83 Å (4 O), Ga at 1.90 Å (5 O), In at 2.16 Å (6 O)", "Bader_charge_e": -1.31, "electron's_potential_energy_over_the_mean_at_O_eV": 0.38}, "from_the_chosen_site_Å": 2.76, "film's_change": {"furthest_move": "O by 2.61 Å", "move_over_0.5_Å": "10 O, 1 In and 1 Ga", "bonds_broken": "5 In–O and 3 Ga–O", "bonds_made": "7 In–O and 6 Ga–O"}, "atoms_within_3.5_Å_xyz": "O 0.39 1.69 -0.37; In -1.58 0.89 -0.64; O -1.84 -0.70 0.65; Ga -0.49 -1.78 1.17; Ga 1.71 1.36 0.89; O 1.05 -2.39 0.23; O 2.68 0.33 -0.59; Ga 2.56 -1.49 -0.30; O 0.17 -1.26 2.77; O -2.06 2.00 1.30; O 0.69 2.03 2.44; O 2.52 0.18 2.07; O -2.22 0.00 -2.47; O -0.03 -2.18 -2.64", "formation_energy_eV": {"r²SCAN": 3.0, "HSE06": 3.24, "DD-PBE0": 4.18, "HISS": 4.41, "HSE06, relaxed": 3.32}, "of_which_the_images'_correction_in_r²SCAN_eV": 0.4, "formation_energy_at_the_chosen_site,_before_it_settles_eV": {"r²SCAN": 3.38, "HSE06": 3.52, "DD-PBE0": 4.42, "HISS": 4.55, "HSE06, relaxed": 3.56}}, {"charge": "+1", "starting_structures": "5, of which 4 gave electrons to the conduction band", "trapped_electrons": {"of_the_highest_filled_level": "Ga with 3 O has 38% (and gains 0.56 e)"}, "film's_change": {"furthest_move": "Ga by 0.87 Å", "move_over_0.5_Å": "1 Ga and 2 O", "bonds_broken": "1 In–O and 1 Ga–O", "bonds_made": "1 In–O and 3 Ga–O"}, "trapped_electrons'_Kohn–Sham_level_eV": {"r²SCAN": -0.53, "HSE06": -0.99, "DD-PBE0": -1.88, "HISS": -1.52, "HSE06, relaxed": -1.1}, "formation_energy_eV": {"r²SCAN": 4.43, "HSE06": 4.48, "DD-PBE0": 4.99, "HISS": 5.3, "HSE06, relaxed": 4.51}, "of_which_the_images'_correction_in_r²SCAN_eV": 0.09}, {"charge": "0", "starting_structures": "38, of which 9 gave electrons to the conduction band", "trapped_electrons": {"of_the_highest_filled_level": "Ga with 3 O has 20% (and gains 0.65 e), Ga with 3 O has 19% (and gains 0.59 e)", "closest_of_those_metals": "Ga–Ga at 2.63 Å, against 3.53 in the perfect film"}, "film's_change": {"furthest_move": "O by 0.81 Å", "move_over_0.5_Å": "2 O and 1 Ga", "bonds_broken": "1 In–O and 1 Ga–O", "bonds_made": "1 In–O and 1 Ga–O"}, "atoms_within_3.5_Å_xyz": "Ga 1.12 0.66 -0.72; Ga -0.42 -1.41 -0.23; O -2.03 -1.00 0.66; Ga -2.15 0.86 0.77; O -1.43 2.18 -0.32; O -1.24 1.06 2.36; O 2.88 -0.18 -0.08; O 1.42 0.01 -2.53; O 0.56 -2.76 0.74; O 1.40 2.46 -0.97; Ga 2.26 -1.81 0.88; Ga 0.00 -0.14 3.02; O -0.42 -2.33 -1.96; O 1.68 -0.84 2.48; O 1.07 2.40 1.68; Ga 0.01 3.19 0.35; O -1.40 0.17 -3.06; Ga -0.04 -0.95 -3.24", "trapped_electrons'_Kohn–Sham_level_eV": {"r²SCAN": -1.69, "HSE06": -2.38, "DD-PBE0": -3.33, "HISS": -3.04, "HSE06, relaxed": -2.38}, "formation_energy_eV": {"r²SCAN": 4.05, "HSE06": 3.83, "DD-PBE0": 3.9, "HISS": 4.24, "HSE06, relaxed": 3.82}}], "level_(+2/0)_from_the_conduction_edge_eV": {"r²SCAN": 0.53, "HSE06": 0.29, "DD-PBE0": -0.14, "HISS": -0.08, "HSE06, relaxed": 0.25}, "stable_charge_at_the_conduction_edge,_before_any_hop": {"r²SCAN": "+2", "HSE06": "+2", "DD-PBE0": "0", "HISS": "0", "HSE06, relaxed": "+2"}, "those_methods_agree_on_it": false, "levels_with_every_charge_at_the_chosen_site_eV": {"(+2/0)": {"r²SCAN": 0.33, "HSE06": 0.16, "DD-PBE0": -0.26, "HISS": -0.16, "HSE06, relaxed": 0.13}, "(+2/+1)": {"r²SCAN": 1.04, "HSE06": 0.97, "DD-PBE0": 0.57, "HISS": 0.75, "HSE06, relaxed": 0.95}, "(+1/0)": {"r²SCAN": -0.37, "HSE06": -0.65, "DD-PBE0": -1.1, "HISS": -1.07, "HSE06, relaxed": -0.69}}, "correlation_energy_U_there,_the_second_electron's_level_less_the_first's_eV": {"r²SCAN": -1.42, "HSE06": -1.62, "DD-PBE0": -1.67, "HISS": -1.82, "HSE06, relaxed": -1.64}, "notes": ["At charge +2, it settled further once its search was pooled with another in this cell.", "At charge +2, the film doesn't go back once the defect is undone, but in r²SCAN stays 0.26 eV over where it began.", "At charge +1, in r²SCAN, the highest filled level lies over the conduction edge or within 0.6 eV of it, so in a larger cell the band may take its electrons."], "note_on_the_runs": "A run of rough relaxations has up to four, with the time of all and the steps of the longest.", "run_times": ["rough r²SCAN relaxations of a search, in our DFT code, 51 runs (179 to 180 atoms): 141 to 3,680 s each on 4 vCPUs (AMD EPYC, AMD EPYC 9755, Intel Xeon).", "relaxations with a learned potential, and not DFT, 2 runs (179 atoms): 4 to 5 s each on one shared H100.", "r²SCAN relaxation and single point, in our DFT code, 5 runs (179 to 180 atoms): 187 to 613 s each on 8 vCPUs (AMD EPYC, AMD EPYC 9755, Intel Xeon).", "single points in HSE06, DD-PBE0, HISS, with the search for lower states, in our DFT code, 4 runs (179 atoms): 40 to 95 s each on one H100.", "HSE06 relaxation and single point, in our DFT code, 4 runs (179 atoms): 23 to 40 s each on one H100.", "the molecule O₂ in each method, in our DFT code (2 atoms): 44 s on one H200.", "r²SCAN force constants by finite differences, in our DFT code (180 atoms): 553 s on 8 vCPUs (Intel Xeon).", "rough r²SCAN relaxations of a search, in our DFT code (180 atoms): 8 s on one H200.", "r²SCAN relaxation and single point, in our DFT code (180 atoms): 14 s on one H200.", "single points in HSE06, DD-PBE0, HISS, with the search for lower states, in our DFT code (180 atoms): 48 s on one H200.", "HSE06 relaxation and single point, in our DFT code (180 atoms): 20 s on one H200.", "single points in r²SCAN, HSE06, DD-PBE0, HISS, with the search for lower states, in our DFT code (180 atoms): 136 s on one H200.", "single points in HSE06, with the search for lower states, in our DFT code (180 atoms): 41 s on one H200."]}